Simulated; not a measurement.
{"film": "amorphous In–Ga–Zn oxide (In:Ga:Zn = 1:3:6)", "defect": "an oxygen vacancy", "method": "Plane-wave PAW DFT in VASP 6.6.1, with the potentials In_d, Ga_d_GW, Zn, O and H, at 450 eV, in a periodic amorphous cell of about 72 metal atoms, made self-consistent at the one k-point (¼, ¼, ¼). Each run begins with a rough one in PBEsol, which in a charged cell gives a BRMIX warning, as it starts from neutral atoms. Every run is a single point at a structure that r²SCAN relaxed in our DFT code, in a cell that a learned potential had quenched. A defect's structure is a minimum from a search about one site. It needn't be the lowest there, nor its charge the stable one. The cell has one defect for about 100 O, and a uniform background cancels any charge. Its O are matched to the perfect film's by the least movement, which also names any vacant site, and a distance from the defect is from the nearest of that site and its H. r²SCAN and LAK are meta-GGAs, and HSE06 is a screened hybrid. A shift is a core electron's binding energy, as XPS sees it, less its element's mean in the perfect cell. An initial-state shift has no hole, and is that of the depth of r²SCAN's 1s level, for the metals too. A shift with the hole comes from the cost in total energy of taking an electron from one atom's O 1s, In 3d, Ga 2p or Zn 2p shell and out of the cell, while the valence electrons relax, without spin, and the atoms and the other core electrons are held. That cost less the 1s level's depth is set against its mean over eight O, or two atoms of that metal, drawn at random from the perfect cell, and the difference is added to the initial-state shift. A defect's cell is aligned with the perfect one on the levels of the half of the atoms that lie furthest from the defect. The atoms described are any hydroxyl's O, the nearest metal to any H on metal and, where electrons are trapped, the nearby metal or pair of metals whose spheres gain most s electrons in r²SCAN. Beside an H, those must also match the metals that hold the electrons in our DFT code. If that leaves no O or no metal, the most changed one is added, which is that within 4 Å whose 1s level the defect moves most, up or down. In, Ga and Zn count as bonded to O within 2.65, 2.35 and 2.5 Å, and to H within 2.45, 2.2 and 2.25, and H to O within 1.3.", "film's_making": "The film is modelled by 8 cubic, periodic and stoichiometric cells of 154 atoms, with no surface and no hydrogen of their own. A learned potential cooled each from a melt, at 10 K/ps from 1,900 to 700 K, at no pressure. r²SCAN relaxed the cells to zero pressure, though a cube keeps a shear stress of about 1 GPa, and aged them: it put a vacancy (neutral, and +2) or a proton at each O, or a hydride beside each metal atom, relaxed, undid that and relaxed again, and kept any form that was over 0.04 eV lower with no O–O or metal–metal bond. A wider search can still find lower ones. A sputtered or ALD film isn't made so, and its structure may differ.", "known_errors": "An initial-state shift can have the wrong sign beside a defect: in our first 450 or so defects, r²SCAN's hole added 0.4 to 1.0 eV at a hydroxyl, and took 0.3 to 1.0 eV from a metal with trapped electrons, 0.2 ± 0.1 from a hydride's metal and 0.1 ± 0.2 from an O beside a vacancy. Beside a charged defect that was alone, with no free carriers, the shifts would be roughly 0.2 eV higher for each positive charge and lower for each negative one, which can be 100% of them, and that isn't added. The few drawn atoms leave the zero of the shifts with a hole unsure by about 0.04 eV, or 8% of a shift of 0.5 eV. In five defects' cells, a cutoff of 600 eV or four k-points moved r²SCAN's shifts by at most 0.01 eV, or 2% of their mean size. Between gases, such shifts were within about 5% of those of PySCF with all electrons, though each metal had only two or three gases. No larger cell was tried, and no second code has repeated a film.", "lab_check": "Against hydroxyls' measured O 1s shifts in eight crystalline hydroxides and oxyhydroxides, r²SCAN's were 14% (0.16 eV) off on average, mostly too small, which passes our bar of 25%. LAK's and HSE06's were 12% off. In amorphous InGaZnO₄, ZnGa₂O₄ and ZnAl₂O₄, seven separations of O 1s from a metal's line, less the same in that metal's own oxide, were 92% (0.23 eV) off in r²SCAN, which misses that bar, though the sources themselves scatter by 0.1 to 0.3 eV. The shifts of metal–metal bonds in GaSe and InSe had the right sign and were 33% too small, but are too few for a test. No shift at a vacancy or a hydride was checked.", "series": "XPS shifts: oxygen vacancies in amorphous In–Ga–Zn oxide (In:Ga:Zn = 1:3:6)", "cell": {"name": "cell 5, site 100", "atoms_with_no_defect": "In7 Ga21 Zn42 O84", "side_Å": 12.36, "film's_density_g/cm³": 5.44}, "charge": "+2", "metals_about_the_vacant_site_in_the_perfect_film": "GaZn3", "atoms_within_4_Å_of_the_defect_or_described_below,_by_their_numbers_in_this_cell,_xyz_in_Å": "the vacant site: 0.00 0.00 0.00; O 124: -0.46 -1.43 1.20; Zn 57: 0.95 -0.50 1.96; O 80: 0.82 2.04 -0.55; Ga 27: 1.42 0.65 -1.65; O 78: 1.83 -1.09 -1.06; Zn 32: 0.54 -2.44 -0.13; Zn 34: -2.11 -0.76 -1.24; O 90: -0.84 -2.15 -1.44; O 95: 2.25 0.82 1.54; O 136: -1.84 1.72 -1.42; Ga 16: 1.55 2.47 1.08; O 139: 0.43 0.68 -3.17; Ga 18: -0.63 3.08 -1.14; Zn 49: -1.41 1.06 2.94; O 127: -3.64 -0.24 -0.12; Ga 21: -1.59 -2.24 2.43; Zn 59: -3.18 1.83 -0.03; O 130: -2.46 -0.62 2.71; O 84: 0.36 0.11 3.71; O 116: 0.11 3.03 2.20; O 149: 3.26 1.00 -1.79; O 113: -2.62 2.20 1.84; O 146: -2.29 -0.48 -3.17; O 140: 1.46 -3.45 1.26", "about_this_form": ["A wider search in r²SCAN has since found a lower form at this site and charge.", "The film doesn't go back once this defect is undone, so its changes include a lasting rearrangement."], "atoms": [{"line": "O 1s of atom 78", "is": "the most changed O within 4 Å", "neighbours_(and_how_many_O_each_metal_has)": "Ga at 1.88 Å (4 O), Zn at 2.06 Å (4 O), Zn at 2.09 Å (4 O), In at 2.17 Å (5 O)", "from_the_defect_Å": 2.38, "in_the_perfect_film": "Zn at 1.96 Å (4 O), Zn at 1.97 Å (4 O), Ga at 2.01 Å (5 O), In at 2.13 Å (5 O)", "moved_from_there_Å": 0.31, "initial-state_shift_in_r²SCAN_eV": 0.66, "of_which_the_change_from_the_perfect_film_eV": 0.5, "shift_with_the_hole_eV": {"r²SCAN": 0.54, "LAK": 0.54, "HSE06": 0.57}}, {"line": "Ga 2p of atom 18", "is": "the most changed metal within 4 Å", "neighbours": "O at 1.82, 1.84, 1.85 and 1.88 Å; nearest metal Zn at 2.84 Å", "from_the_defect_Å": 3.35, "in_the_perfect_film": "O at 1.81, 1.83, 1.86 and 1.91 Å; nearest metal Zn at 2.88 Å", "moved_from_there_Å": 0.29, "initial-state_shift_in_r²SCAN_eV": -0.13, "of_which_the_change_from_the_perfect_film_eV": -0.32, "shift_with_the_hole_eV": {"r²SCAN": -0.11, "LAK": -0.12, "HSE06": -0.12}}], "other_atoms_within_4_Å": {"columns": "the atom (and its neighbours), its distance from the defect in Å, its initial-state shift in r²SCAN, and the change in that from the perfect film, in eV", "rows": ["O 124 (GaZn2, was Ga2Zn) 1.93 -0.28 -0.19", "Zn 57 (3 O, was 4 O) 2.23 0.95 0.26", "O 80 (Ga3, was Ga3Zn) 2.27 0.86 -0.02", "Ga 27 (4 O, was 5 O) 2.27 0.42 0.28", "Zn 32 (4 O) 2.51 -0.01 -0.05", "Zn 34 (3 O, was 5 O) 2.56 0.40 0.29", "O 90 (InZn2, was InZn3) 2.73 -0.42 0.16", "O 95 (Ga2Zn) 2.84 0.70 0.16", "O 136 (GaZn2, was GaZn3) 2.89 0.19 -0.16", "Ga 16 (4 O) 3.11 0.27 -0.16", "O 139 (Ga2Zn) 3.27 0.16 0.30", "Zn 49 (4 O, was 5 O) 3.43 0.25 0.08", "O 127 (GaZn3) 3.66 0.80 0.14", "Ga 21 (4 O) 3.67 -0.07 -0.12", "Zn 59 (4 O) 3.67 0.22 -0.13", "O 130 (Ga2Zn) 3.71 -0.18 -0.41", "O 84 (GaZn3) 3.73 0.44 0.06", "O 116 (Ga2Zn, was Ga2Zn2) 3.75 0.38 -0.11", "O 149 (InGa2) 3.85 0.42 0.21", "O 113 (Zn4) 3.88 0.19 -0.08", "O 146 (Zn4) 3.94 -0.20 0.25", "O 140 (GaZn2) 3.95 -0.37 -0.42"]}, "initial-state_shifts_in_r²SCAN_of_the_cell's_83_O": {"mean_change_from_the_perfect_film_of_the_15_within_4_Å_eV": 0.03, "greatest_eV": {"here": 0.86, "at_the_same_sites_in_the_perfect_film": 1.12}, "number_over_+0.8_eV": {"here": 1, "at_the_same_sites_in_the_perfect_film": 2}}, "rough_addition_to_the_shifts_beside_the_defect_if_it_were_alone,_with_no_background_or_free_carriers,_as_a_point_charge_in_the_film's_calculated_static_permittivity_eV": 0.46, "mean_seconds_for_one_hole_on_16_vCPUs,_with_the_last_two_starting_from_r²SCAN's_orbitals": {"the start in PBEsol": 198, "r²SCAN": 272, "LAK": 325, "HSE06": 2402}, "run_times": ["r²SCAN ground state, with core levels and field gradients, in VASP, 2 runs (153 to 154 atoms): 408 to 549 s each on 16 vCPUs (AMD EPYC).", "single points with a core hole in r²SCAN, then LAK, then HSE06, in VASP, 2 runs (153 atoms): 2,903 to 3,492 s each on 16 vCPUs (AMD EPYC).", "LAK ground state, with core levels and field gradients, in VASP (153 atoms): 905 s on 16 vCPUs (AMD EPYC).", "HSE06 ground state, with core levels and field gradients, in VASP (153 atoms): 2,838 s on 16 vCPUs (AMD EPYC)."]}